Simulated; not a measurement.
{"formula": "Na2PbRu3O8", "space_group": "R3m", "property": "magnetic ground state among collinear orders", "method": {"name": "r²SCAN", "program": "dft", "known_error": "On insulators without a U in our tests, it told rightly whether a magnet has a net moment or is an antiferromagnet in 124 of 135, missed measured ordered moments by 0.4 μB on average, and gave an order to 9 of 22 that really have none. Its competing phases and elements may have used any of our builds. Put on one zero, their energies agreed within 0.13 meV per atom in nine of ten, but about one magnetic run in fifty ended in another state."}, "notes": ["The moments are spins alone, and a site's is that within a sphere whose radius is about 0.4 of its atom's shortest bond. That holds only a third to three quarters of a 4d or 5d ion's spin.", "A label such as O1 counts that element's sites, in the structure's order.", "The values with spin–orbit coupling rest on a further run, with no atom moved and the spins started along c. All the others leave it out.", "The magnetic orders were compared without spin–orbit coupling, which is strong on Ru, and can change which is lowest."], "caution": "Some of these results are doubtful; see the notes after them.", "structure": {"cell": {"a": 6.012, "c": 17.488}, "sites": [["Na", "3a", 0, 0, 0], ["Na", "3a", 0, 0, 0.3742], ["Pb", "3a", 0, 0, 0.6292], ["Ru", "9b", 0.1764, 0.8236, 0.8354], ["O", "3a", 0, 0, 0.2409], ["O", "3a", 0, 0, 0.7816], ["O", "9b", 0.1507, 0.8493, 0.1032], ["O", "9b", 0.1813, 0.8187, 0.5622]], "relaxed_in": "r²SCAN", "starting_structure": "a calculated one from the Alexandria database"}, "values": {"magnetic_order": "antiferromagnetic", "kind_of_order_is_decided_in_this_method": true, "net_moment_μB_per_formula_unit": 0.0, "site_moments_μB": {"Ru": [1.14, -1.14], "O1": [0.16, -0.16], "O3": [0.21, -0.21], "O4": [0.09, -0.09, 0.0]}, "with_spin_orbit": {"sizes_of_spin_moments_μB": {"Ru": 1.13, "O": {"from": 0.0, "to": 0.21}}}, "without_it_on_the_same_k_points": {"sizes_of_spin_moments_μB": {"Ru": 1.14, "O": {"from": 0.0, "to": 0.21}}}, "list_of_orders": [{"order": "the ground state's order (spins opposed in none of the Ru–Ru pairs at 2.82 Å, 2/3 at 3.17 Å and 2/3 at 6.12 Å)", "energy_meV_per_magnetic_atom": -23}, {"order": "spins opposed in none of the Ru–Ru pairs at 2.82 Å, 2/3 at 3.17 Å and 1/3 at 6.12 Å", "energy_meV_per_magnetic_atom": -23}, {"order": "spins opposed in none of the Ru–Ru pairs at 2.82 Å, none at 3.17 Å and all at 6.12 Å", "energy_meV_per_magnetic_atom": -3.8}, {"order": "parallel spins", "energy_meV_per_magnetic_atom": 0}]}, "ground_state": {"method": "r²SCAN", "program": "dft", "energy_above_hull_meV_per_atom": 57}, "notes_on_the_results": {"notes": ["By their coarse meshes of k-points, the list's energies can be several meV off.", "Spins are parallel out to 2.83 Å, and opposed in 2/3 of the Ru–Ru pairs at 3.18 Å. The spins form (012) layers 2.1 to 2.4 Å apart, two up and two down.", "This is the lowest state found from ten collinear starts. The list's distances and energies, per Ru, are from rougher runs with fewer k-points, on the structure relaxed from parallel spins. With the two compared states relaxed and with the full k-points, this state lies 27 meV per Ru below parallel spins. The list leaves out further states, from +104 up.", "In its magnetic order, a distortion strains the crystal by up to 0.6% and shifts atoms by up to 0.03 Å, which is averaged out in the structure that is given.", "Without a U, the gap in r²SCAN of a compound with moments on an open d shell can be several times too narrow."]}}